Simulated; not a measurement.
{"subject": "A step of wet etching: the Ge–Si bond of Ge(OSiH₃)(SiH₃)₂–SiH₃, attacked in water by HF, with 3 further water molecules", "context": "The cluster is a free molecule that stands for one site of SiGe under its native oxide, with no lattice to hold it. The etchant is met in dilute HF. Clusters and etchants are crossed systematically, so this needn't be a workable etch, and one step's rate isn't a film's etch rate.", "cluster_smiles": "[SiH3][O][Ge:1]([SiH3])([SiH3])[SiH3:2]", "etchant_smiles": "[FH:3]", "numbered_atoms": "1 is the centre, 2 leaves it, and 3 or an atom like it attacks. Protons on N, O, S and halogens are free to move, so the names are of the starting forms.", "total_charge": 0, "method": {"search": "A learned potential (OrbMol-v2), with a correction for the solvent that we fitted to DFT, searched at random for the complexes, intermediates and saddles, with protons passing directly or by way of the other molecules. It kept only paths on which the named etchant breaks the named bond, though a water may bind the centre too, and which leave the cluster's other bonds whole. So an attack by another of the molecules, on another bond or on a capping group may be faster. Most of that search ran on a quicker network that we taught to copy the potential, which then refined the lowest. All structures are closed shells, so no path by way of radicals, or of the solid's own electrons and holes, was searched.", "structures_and_vibrations": "B3LYP-D4 in PySCF, in a C-PCM continuum of water with SMD's radii (but at least 2 Å for metals), then converged the lowest candidates, followed each saddle downhill to both its ends by relaxations in short steps, and gave the vibrations, by differences of its forces. Its basis is def2-SVP on H to F, and def2-TZVP on heavier atoms without the main groups' f functions, with diffuse functions on N, chalcogens and halogens. Every structure, vibration and energy here is from DFT or beyond. ", "energies": "Final energies are single points by PySCF, in the def2-TZVPD basis with density fitting, in SMD's continuum of water at 25 °C, with SMD18's radii for Br and I and at least 2 Å for each metal. Elements past Kr have def2's scalar-relativistic core potentials, and there is no other relativity, no spin–orbit coupling and no counterpoise correction. The second continuum is C-PCM, with 1.2 times the van der Waals radii (1.32 Å for H, and at least 2.4 Å for metals) and no surface tensions. The values in a vacuum are on the same structures. There most ions with two or more negative charges don't bind their last electrons, which only the basis holds in. CCSD(T) is a composite estimate of its basis limit in a vacuum, with ωB97M-V's solvation energy added: Hartree–Fock in quadruple zeta, MP2's correlation extrapolated from triple and quadruple zeta (both by PySCF), and Psi4's DLPNO-CCSD(T) less its local MP2 in triple zeta, with its normal cut-offs, but for a tight one on pairs and looser ones on triples. The bases are jun-cc-pV(n+d)Z for H, B to F and Al to Cl, cc-pwCVnZ for the d block, and aug-cc-pwCVnZ less its highest diffuse shell for the heavier p block, with core potentials from Cu on. The d block's outer cores and the heavier p block's d shells are correlated, and other cores are frozen. On 14 small reactions of ours, the local approximation was 0.014 eV (0.6% of their mean size) from canonical CCSD(T) on average, and at most 0.04 eV (3%), and bound every complex a little too weakly.", "charges_and_bond_orders": "Charges, Wiberg's bond orders (both in intrinsic atomic orbitals) and frontier levels are ωB97M-V's in SMD. Atoms are numbered by their lines in that point's own structure, and angles are in degrees.", "free_energies": "A free energy adds to each method's energy the zero-point and thermal terms of a rigid rotor and harmonic oscillator, with Grimme's free-rotor entropy for soft modes, at 1 mol/L. Each state is the lowest arrangement that was found for it, with no symmetry number or entropy of conformers, so values are for one bond. Changes of conformer and of hydrogen bonds, the moves of protons away from an intermediate's centre or within the reactants' and products' complexes, and a metal's uptake of water are all taken to be fast.", "barriers_and_rates": "The barrier is the largest rise in free energy along the path, from the separate reactants, their complex, or any intermediate that is reached before that rise's top. B3LYP-D4, with estimated thermal terms, judges which minima off the path are so reached. But where such a minimum seemed deep enough to raise the barrier, and its way in lay within about 30 kJ/mol of that top, ωB97M-V at 25 °C settles it for all methods. Every method's barrier is along the path that is lowest by ωB97M-V, which needn't be its own lowest. Rates are Eyring's, with no tunnelling or recrossing. The continuum is that of pure water at 25 °C at every temperature, which is a rough stand-in for a hot or concentrated bath, and its own entropy is counted in the energy. Bringing molecules together costs a gas's entropy here, so a barrier from the separate reactants probably grows too fast with temperature, by roughly 15 kJ/mol in 100 K, and these rates give no reliable activation energy."}, "known_errors": "These calculations missed their check against measurements, in every method. On 31 measured rates of molecules in water, ωB97M-V's barriers are 13 kJ/mol (17%) off on average, which is over a hundredfold in rate. It orders 49 of 53 clearly different pairs of molecules' rates rightly, but its differences are about as far off as the measured ones are large. Against 19 etch rates of Si, Ge and their compounds, each taken as one site's barrier, it's 27 kJ/mol (30%) off, and orders only 16 of 21 clear pairs rightly, so it doesn't predict selectivities. Its 22 activation energies are 30 kJ/mol (51%) too low on average. No molecule tested an oxidation, fluoride's attack on Si, or any bond of Si or Ge but Si–O, and nothing tested HfO₂, ZrO₂, a low-k film or any III–V compound but AlN. For bonds of Ge, ωB97M-V rightly makes SiGe slower than Si in TMAH, but with a barrier 40 kJ/mol (46%) too high. That of Ge in H₂O₂ is 57 (83%) too high, which wrongly makes it slower than Si there, though it really etches far faster. In our own tests, three new searches in place of the one, with an earlier and less thorough way of following them up, moved 102 barriers by 4 kJ/mol (6%) on average, 13 of them by over 10, and by at most 26. Converging and vibrating the structures again in a triple-zeta basis on every atom moved 21 smaller cases' barriers by 1.2 kJ/mol (1.4%) on average, and by at most 4. The forces leave out the grid's response. Adding it, on a finer grid, moved 34 structures' free energies by 0.3 kJ/mol on average (0.4% of a typical barrier), and by at most 3.", "separate_reactants": {"about": "The zero of every level is the cluster alone at 1 mol/L, and the etchant together with its waters at 1 mol/L, each in the continuum.", "cluster": {"centre": "Ge3", "centre's_charge": 0.31, "centre's_neighbours": [{"atoms": "Ge3–Si6", "group": "SiH₃, which leaves", "length_ang": 2.404, "bond_order": 0.96, "charge": 0.43}, {"atoms": "Ge3–O2", "group": "O(Si)", "length_ang": 1.848, "bond_order": 0.69, "charge": -0.98, "hydrogen_bonds_accepted": 0, "angle_from_the_leaving_atom": 106}, {"atoms": "Ge3–Si4", "group": "SiH₃", "length_ang": 2.397, "bond_order": 0.97, "charge": 0.45, "angle_from_the_leaving_atom": 114}, {"atoms": "Ge3–Si5", "group": "SiH₃", "length_ang": 2.403, "bond_order": 0.96, "charge": 0.43, "angle_from_the_leaving_atom": 114}], "highest_filled_eV": -9.372, "lowest_empty_eV": 0.672}, "etchant_with_its_waters": {"molecules": "HF + 3 H₂O", "highest_filled_eV": -11.694}}, "mechanism": "direct: no adduct of the new group was found to lie on the path", "lowest_path_found": [{"point": "the reactants' complex", "molecules": "GeSi₄H₁₂O + HF + 3 H₂O", "free_energy_at_25_C_kJ_per_mol": {"ωB97M-V": 29.7, "PBE0-D3(BJ)": 26.6, "r²SCAN-D4": 30.0, "LC-ωPBE-D3(BJ)": 26.8, "ωB97M-V in C-PCM": 34.2}, "energy_without_thermal_terms_by_ωB97M-V_kJ_per_mol": -26.3, "centre": "Ge3", "centre's_charge": 0.27, "centre's_neighbours": [{"atoms": "Ge3–Si6", "group": "SiH₃, which leaves", "length_ang": 2.403, "bond_order": 0.97, "charge": 0.45}, {"atoms": "Ge3–O2", "group": "O(Si)", "length_ang": 1.881, "bond_order": 0.65, "charge": -0.94, "hydrogen_bonds_accepted": 2, "angle_from_the_leaving_atom": 106}, {"atoms": "Ge3–Si4", "group": "SiH₃", "length_ang": 2.404, "bond_order": 0.96, "charge": 0.44, "angle_from_the_leaving_atom": 113}, {"atoms": "Ge3–Si5", "group": "SiH₃", "length_ang": 2.404, "bond_order": 0.96, "charge": 0.44, "angle_from_the_leaving_atom": 113}]}, {"point": "saddle 1", "what": "Between the two ends of its descents, Ge3–F7 forms, Ge3–Si6 breaks, H24 moves from O8 to O9, H25 moves from F7 to O8 and H27 moves from O9 to Si6.", "unstable_mode_per_cm": "275i", "that_mode_mostly_changes": ["Si6–H27", "O9–H27"], "free_energy_at_25_C_kJ_per_mol": {"ωB97M-V": 153.5, "PBE0-D3(BJ)": 154.7, "r²SCAN-D4": 150.5, "LC-ωPBE-D3(BJ)": 162.8, "ωB97M-V in C-PCM": 164.9}, "energy_without_thermal_terms_by_ωB97M-V_kJ_per_mol": 106.1, "centre": "Ge3", "centre's_charge": 0.86, "centre's_neighbours": [{"atoms": "Ge3–Si6", "group": "SiH₃, which leaves", "length_ang": 3.578, "bond_order": 0.06, "charge": -0.14}, {"atoms": "Ge3–O2", "group": "O(Si)", "length_ang": 1.827, "bond_order": 0.71, "charge": -0.95, "hydrogen_bonds_accepted": 1, "angle_from_the_leaving_atom": 88}, {"atoms": "Ge3–Si4", "group": "SiH₃", "length_ang": 2.408, "bond_order": 0.94, "charge": 0.45, "angle_from_the_leaving_atom": 73}, {"atoms": "Ge3–Si5", "group": "SiH₃", "length_ang": 2.414, "bond_order": 0.93, "charge": 0.42, "angle_from_the_leaving_atom": 78}, {"atoms": "Ge3–F7", "group": "F", "length_ang": 1.827, "bond_order": 0.56, "charge": -0.61, "hydrogen_bonds_accepted": 0, "angle_from_the_leaving_atom": 174}], "other_changing_bonds": [{"atoms": "Si6–H27", "length_ang": 2.032, "bond_order": 0.36}, {"atoms": "O8–H24", "length_ang": 1.584, "bond_order": 0.17}, {"atoms": "O9–H27", "length_ang": 1.109, "bond_order": 0.53}], "other_imaginary_modes_counted_as_real_per_cm": ["26i"]}, {"point": "the products' complex", "molecules": "GeSi₃H₉OF + SiH₄ + 3 H₂O", "free_energy_at_25_C_kJ_per_mol": {"ωB97M-V": -3.9, "PBE0-D3(BJ)": 25.0, "r²SCAN-D4": 9.8, "LC-ωPBE-D3(BJ)": 10.3, "ωB97M-V in C-PCM": -2.6}, "energy_without_thermal_terms_by_ωB97M-V_kJ_per_mol": -52.9, "centre": "Ge3", "centre's_charge": 0.87, "centre's_neighbours": [{"atoms": "Ge3–Si6", "group": "SiH₄, which leaves", "length_ang": 4.182, "bond_order": 0, "charge": 0.58}, {"atoms": "Ge3–O2", "group": "O(Si)", "length_ang": 1.825, "bond_order": 0.7, "charge": -0.95, "hydrogen_bonds_accepted": 1}, {"atoms": "Ge3–Si4", "group": "SiH₃", "length_ang": 2.401, "bond_order": 0.94, "charge": 0.44}, {"atoms": "Ge3–Si5", "group": "SiH₃", "length_ang": 2.397, "bond_order": 0.94, "charge": 0.45}, {"atoms": "Ge3–F7", "group": "F", "length_ang": 1.839, "bond_order": 0.54, "charge": -0.61, "hydrogen_bonds_accepted": 0}]}], "barrier": {"at_25_C_kJ_per_mol": {"ωB97M-V": 153.5, "PBE0-D3(BJ)": 154.7, "r²SCAN-D4": 150.5, "LC-ωPBE-D3(BJ)": 162.8, "ωB97M-V in C-PCM": 164.9}, "range_over_the_methods_kJ_per_mol": 14.4, "that_range_as_percent_of_ωB97M-V's_barrier": 9, "by_ωB97M-V_it_runs": "from the separate reactants to saddle 1", "its_parts_by_ωB97M-V_kJ_per_mol": {"energy_in_a_vacuum": 137.0, "the_continuum": -31.0, "zero_point_energy": -3.6, "thermal_enthalpy": 1.1, "minus_T_times_entropy": 50.0}, "the_same_rise_by_the_structures'_B3LYP-D4_kJ_per_mol": 165.4}, "rates": [{"celsius": 25, "barrier_by_ωB97M-V_kJ_per_mol": 153.5, "log10_of_the_rate_per_second_with_1_mol_per_L_of_etchant": {"ωB97M-V": -14.1, "PBE0-D3(BJ)": -14.3, "r²SCAN-D4": -13.6, "LC-ωPBE-D3(BJ)": -15.7, "ωB97M-V in C-PCM": -16.1}, "log10_of_the_dilute_rate_constant_from_the_separate_reactants_by_ωB97M-V_L_per_mol_s": -14.1}, {"celsius": 80, "barrier_by_ωB97M-V_kJ_per_mol": 162.9, "log10_of_the_rate_per_second_with_1_mol_per_L_of_etchant": {"ωB97M-V": -11.2, "PBE0-D3(BJ)": -11.4, "r²SCAN-D4": -10.8, "LC-ωPBE-D3(BJ)": -12.6, "ωB97M-V in C-PCM": -12.9}}], "net_reaction": {"about": "That bond's reaction with the neutral reagent, between separate molecules in the continuum with no explicit water, each at 1 mol/L but for water, which is pure. Against eight measured equilibria, ωB97M-V's net reactions are 28 kJ/mol (109%) too favourable for the four in which HF replaces a borate's OH, and 6 (47%) off on average for the rest. Against the NBS tables (Wagman et al., J. Phys. Chem. Ref. Data 11, Suppl. 2, 1982), ωB97M-V in SMD hydrates a lone HF 14 kJ/mol (43%) too weakly, and a water 4 kJ/mol (16%) too strongly, which by itself makes the side with HF too high.", "smiles": "F + [SiH3][O][Ge]([SiH3])([SiH3])[SiH3] >> [F][Ge]([SiH3])([SiH3])[O][SiH3] + [SiH4]", "free_energy_at_25_C_kJ_per_mol": {"ωB97M-V": -55.4, "PBE0-D3(BJ)": -35.5, "r²SCAN-D4": -52.0, "LC-ωPBE-D3(BJ)": -42.8, "CCSD(T)": -43.5, "ωB97M-V in C-PCM": -54.7}, "energy_without_thermal_terms_by_ωB97M-V_kJ_per_mol": -45.2}, "other_saddles_or_held_points": {"about": "These are the structures' own B3LYP-D4 energies, with no thermal terms, above the reactants' complex. None is on the paths above.", "list": [{"between": ["the reactants' complex", "an adduct"], "is_a_saddle": true, "energy_kJ_per_mol": 37.6, "changing_bonds_ang": ["Ge–F 2.29", "F–H 1.46", "O–H 1.03", "O–H 1.32", "O–H 1.13"]}, {"between": ["the reactants' complex", "an intermediate with the bond broken and a new group on the centre"], "is_a_saddle": true, "energy_kJ_per_mol": 155.3, "changing_bonds_ang": ["Ge–Si 3.56", "Ge–F 1.82", "F–H 3.40", "O–H 1.02", "O–H 1.56"]}, {"between": ["the products' complex", "an intermediate with the bond broken and a new group on the centre"], "is_a_saddle": true, "energy_kJ_per_mol": 156.7, "changing_bonds_ang": ["Si–H 2.12", "O–H 1.22", "O–H 1.20", "O–H 1.06"]}]}, "starts_in_the_search": 8795, "series": ["Ge–SiH₃, with SiH₃ or OSiH₃ on the centre, in which what changes is the number of OSiH₃ groups on the centre", "Ge(OSiH₃)(SiH₃)₂–SiH₃ with each etchant"], "structures_ang": {"the separate cluster": ["Si 0.336 2.557 1.020", "O -0.371 1.078 1.018", "Ge -0.177 -0.430 -0.033", "Si -1.514 -2.044 1.130", "Si -1.039 0.169 -2.195", "Si 2.171 -0.946 -0.047", "H 1.813 2.440 1.153", "H 0.043 3.295 -0.238", "H -0.200 3.324 2.171", "H -2.918 -1.567 1.206", "H -0.985 -2.236 2.505", "H -1.470 -3.336 0.399", "H -0.219 1.256 -2.787", "H -0.996 -1.019 -3.085", "H -2.444 0.635 -2.061", "H 2.930 0.129 -0.736", "H 2.665 -1.077 1.348", "H 2.375 -2.229 -0.767"], "the reactants' complex": ["Si 2.777 0.276 0.173", "O 1.131 0.093 0.040", "Ge -0.181 0.513 1.320", "Si 0.052 2.881 1.661", "Si 0.360 -0.866 3.214", "Si -2.281 -0.073 0.308", "F -3.115 -1.584 -3.383", "O -0.710 -1.337 -3.209", "O 0.252 1.102 -2.453", "O 0.516 -2.449 -1.038", "H 3.277 -0.474 1.351", "H 3.381 -0.257 -1.069", "H 3.117 1.711 0.334", "H 1.325 3.186 2.360", "H -1.091 3.353 2.482", "H 0.036 3.558 0.340", "H -0.780 -0.822 4.165", "H 0.571 -2.259 2.747", "H 1.587 -0.376 3.888", "H -3.331 0.252 1.306", "H -2.321 -1.522 -0.004", "H -2.500 0.721 -0.924", "H -2.112 -1.472 -3.289", "H -0.439 -0.402 -3.022", "H -0.331 -1.844 -2.446", "H -0.420 1.773 -2.260", "H 0.563 0.800 -1.572", "H -0.075 -2.889 -0.408", "H 0.742 -1.593 -0.613"], "saddle 1": ["Si -2.366 0.740 -0.438", "O -1.385 0.264 0.809", "Ge -0.005 1.095 1.671", "Si 1.662 -0.481 2.405", "Si 0.309 3.288 0.714", "Si 2.064 0.368 -1.156", "F -0.891 1.476 3.223", "O -1.387 -2.462 0.982", "O 0.384 -2.246 -0.910", "O -1.037 -2.211 -3.112", "H -1.732 0.438 -1.744", "H -2.617 2.200 -0.351", "H -3.639 -0.007 -0.317", "H 2.992 0.001 1.971", "H 1.600 -0.501 3.890", "H 1.375 -1.831 1.875", "H 0.190 3.220 -0.759", "H -0.762 4.153 1.271", "H 1.637 3.799 1.123", "H 3.480 -0.100 -1.426", "H 2.375 1.586 -0.313", "H 1.749 1.053 -2.470", "H -1.485 -1.492 1.127", "H -0.274 -2.358 -0.140", "H -1.047 -2.819 1.817", "H -0.155 -2.235 -1.767", "H 0.894 -1.263 -0.844", "H -1.424 -1.326 -3.220", "H -0.505 -2.350 -3.912"], "the products' complex": ["Si 0.534 -2.319 -0.907", "O 0.262 -0.788 -0.347", "Ge -0.120 -0.169 1.327", "Si -1.305 -1.829 2.595", "Si -0.516 2.194 1.283", "Si 3.616 0.994 -0.150", "F 1.585 -0.302 2.005", "O -2.546 -0.115 0.284", "O -2.488 0.994 -2.208", "O 0.247 1.059 -2.412", "H 1.131 -3.161 0.161", "H 1.464 -2.223 -2.056", "H -0.737 -2.941 -1.354", "H -1.679 -2.933 1.679", "H -2.519 -1.208 3.176", "H -0.436 -2.348 3.680", "H 0.630 2.898 1.907", "H -0.693 2.639 -0.118", "H -1.748 2.452 2.066", "H 4.271 1.000 1.180", "H 2.353 1.764 -0.097", "H 3.357 -0.397 -0.586", "H -2.855 0.404 -2.883", "H -3.249 0.336 0.774", "H -1.517 1.029 -2.396", "H -2.563 0.282 -0.625", "H 0.640 0.617 -3.180", "H 0.358 0.425 -1.667", "H 4.525 1.643 -1.132"]}, "run_times": ["search by a learned potential (OrbMol-v2) plus a model of solvation (29 atoms): 879 s on 32 vCPUs (AMD EPYC).", "convergence of saddles, with the descents to their ends, by B3LYP-D4 in C-PCM water, in PySCF, 5 runs (29 atoms): 499 to 2,364 s each on 16 vCPUs (AMD EPYC, Intel Xeon).", "relaxation of the lowest candidates by B3LYP-D4 in C-PCM water, in PySCF, 2 runs (29 atoms): 567 to 584 s each on 16 vCPUs (AMD EPYC, Intel Xeon).", "vibrations by B3LYP-D4 in C-PCM water, in PySCF, 3 runs (29 atoms): 499 to 882 s each on 32 vCPUs (AMD EPYC).", "def2-TZVPD single points in PySCF, in four functionals in SMD water, and in ωB97M-V also in C-PCM and a vacuum, 11 runs (2 to 29 atoms): 11 to 1,723 s each on 4 vCPUs (AMD EPYC, Intel Xeon).", "search by a learned potential (OrbMol-v2) plus a model of solvation, 3 runs (11 to 18 atoms): 31 to 238 s each on 16 vCPUs (AMD EPYC).", "relaxation of the lowest candidates by B3LYP-D4 in C-PCM water, in PySCF, 2 runs (15 to 18 atoms): 111 to 174 s each on 8 vCPUs (AMD EPYC).", "vibrations by B3LYP-D4 in C-PCM water, in PySCF, 2 runs (15 to 18 atoms): 183 to 286 s each on 16 vCPUs (AMD EPYC).", "relaxation of the lowest candidates by B3LYP-D4 in C-PCM water, in PySCF, 3 runs (2 to 11 atoms): 12 to 117 s each on 4 vCPUs (AMD EPYC).", "vibrations by B3LYP-D4 in C-PCM water, in PySCF, 3 runs (2 to 11 atoms): 7 to 113 s each on 4 vCPUs (AMD EPYC).", "search by a learned potential (OrbMol-v2) plus a model of solvation, 2 runs (2 to 5 atoms): 11 to 16 s each on 4 vCPUs (AMD EPYC)."]}